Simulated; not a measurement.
{"formula": "C12H14N4O3", "space_group": "P-1", "property": "effective masses", "method": {"name": "r²SCAN+rVV10 without spin–orbit coupling or phonons, as the bare bands' conductivity masses, averaged over each edge's carriers at 300 K", "program": "The DFT code and BoltzTraP2 26.3.1"}, "notes": ["A carrier's mass is the harmonic mean over directions.", "The distance to the next band is the least at one k-point, among the states within 0.1 eV of the edge.", "A density-of-states mass gives the effective density of states at 300 K, and can lie under the conductivity mass where a band isn't parabolic.", "Values are capped at 50 mₑ. A heavier mass is only rough, and the interpolation's noise can make it far too light.", "Coordinates of k are in the reciprocal axes of the conventional cell.", "The remaining notes are on the crystal's structure and ground state.", "In a crystal of molecules, the gap in r²SCAN+rVV10 was typically 35 to 45% narrower than by G₀W₀ in our tests."], "caution": "Some of these results are doubtful; see the notes after them.", "values": {"electron_mass_mₑ": 7.9, "electron_masses_by_direction_mₑ": {"at 3° from [1−11]": 3.9, "at 11° from [1−1−1]": 11, "along [110]": 28}, "electron_density_of_states_mass_mₑ": 8.3, "effective_density_of_conduction_states_at_300_K_per_cm3": 6e+20, "conduction_bottom_at": "zone-boundary point k = (0.5, 0, 0.5)", "distance_to_the_next_conduction_band_eV": 0.02, "hole_mass_mₑ": 19, "hole_masses_by_direction_mₑ": {"at 8° from c": 10, "at 14° from a": 19, "at 7° from the normal to the ac plane": "over 50"}, "hole_density_of_states_mass_mₑ": 12, "effective_density_of_valence_states_at_300_K_per_cm3": 1e+21, "valence_top_at": "zone-boundary point k = (0, 0.5, 0.5)", "distance_to_the_next_valence_band_eV": 0.04}, "structure": {"cell": {"a": 7.721, "b": 8.755, "c": 9.304, "alpha": 86.98, "beta": 82.09, "gamma": 73.75}, "sites": [["C", "2i", 0.068, 0.1441, 0.147], ["C", "2i", 0.0875, 0.7079, 0.8605], ["C", "2i", 0.1343, 0.4503, 0.7715], ["C", "2i", 0.1431, 0.1486, 0.5208], ["C", "2i", 0.1472, 0.2092, 0.6679], ["C", "2i", 0.2987, 0.5268, 0.2909], ["C", "2i", 0.3072, 0.5689, 0.1445], ["C", "2i", 0.3393, 0.621, 0.3901], ["C", "2i", 0.3565, 0.7073, 0.0972], ["C", "2i", 0.3697, 0.7576, 0.9452], ["C", "2i", 0.3917, 0.7569, 0.3427], ["C", "2i", 0.4009, 0.8002, 0.1969], ["H", "2i", 0.0512, 0.0797, 0.2491], ["H", "2i", 0.0197, 0.2153, 0.4766], ["H", "2i", 0.0311, 0.1977, 0.7453], ["H", "2i", 0.0732, 0.0672, 0.0569], ["H", "2i", 0.0738, 0.6443, 0.9628], ["H", "2i", 0.1454, 0.0234, 0.5311], ["H", "2i", 0.1959, 0.1761, 0.1351], ["H", "2i", 0.2616, 0.1576, 0.4455], ["H", "2i", 0.2724, 0.1511, 0.7134], ["H", "2i", 0.2594, 0.4204, 0.3279], ["H", "2i", 0.2795, 0.4928, 0.0674], ["H", "2i", 0.3292, 0.5893, 0.5044], ["H", "2i", 0.4241, 0.8297, 0.4202], ["H", "2i", 0.4406, 0.906, 0.1587], ["O", "2i", 0.092, 0.6084, 0.743], ["O", "2i", 0.1334, 0.3786, 0.6507], ["O", "2i", 0.1641, 0.3882, 0.8881], ["N", "2i", 0.262, 0.7463, 0.8453], ["N", "2i", 0.3192, 0.8108, 0.7192], ["N", "2i", 0.4573, 0.857, 0.742], ["N", "2i", 0.4924, 0.8273, 0.8802]], "relaxed_in": "r²SCAN+rVV10", "starting_structure": "a measured one from the Crystallography Open Database"}, "ground_state": {"method": "r²SCAN+rVV10", "program": "dft", "energy_above_hull_meV_per_atom": 252, "magnetic_order": "none"}, "notes_on_the_results": {"notes": ["Holes, whose edge lies at the zone-boundary point k = (0, 0.5, 0.5): 10.3 mₑ at 8° from c, 19.1 at 14° from a and 130 at 7° from the normal to the ac plane, with a harmonic mean of 19.1. Their density-of-states mass, with all bands and valleys, is 11.8 mₑ. At the edge's own wavevector, the next band lies 0.14 eV lower. Among the states within 0.1 eV of the edge, that vertical distance falls to about 0.04 eV.", "HSE06 puts the valence top at zone-boundary point k = (0, 0, 0.5), so the holes' masses may differ from these.", "The remaining notes are on the crystal's structure and ground state.", "Its volume ends 9% smaller than in the measured structure from which it began. The calculation leaves out thermal and zero-point expansion."], "on_the_method": {"known_error": "We have no test on crystals of molecules or on bands as narrow as its electrons' and holes', whose masses depend strongly on the functional, and whose real carriers often hop as small polarons."}}, "run_times": {"this_property": ["r²SCAN+rVV10 single point with band energies, 6 runs (66 atoms, 3×3×3 k-mesh): from 8 s (bands at 1 k-point) to 65 s (bands at 320 k-points) on 16 vCPUs, summing to 4.1 min.", "BoltzTraP2, band interpolation and Boltzmann transport (66 atoms, 6 bands, 342 irreducible k-points): 4 s on 4 vCPUs (Intel Xeon).", "Together these used 66 vCPU-minutes."]}}